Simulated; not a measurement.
{"formula": "Pd6Al5", "space_group": "Immm", "property": "optical response and colour of a metal", "method": {"name": "r²SCAN", "program": "dft", "known_error": "In our tests on 21 metals, its reflectance near 633 nm missed the measured one by 4 percentage points in the median, but by 19 to 28 in copper, TiN and AuAl₂, and in an earlier test by 38 in VN."}, "notes": ["The spectrum is that of independent particles, without local fields or spin–orbit coupling. The free electrons' damping isn't calculated, but taken as 0.1 eV. The transitions between bands are smeared by 0.1 eV, and their lifetimes, which would smooth peaks and dips, are left out.", "A reflectance is a flat surface's at normal incidence, and the colour is that of its mirror reflection in daylight. They and ε are means over polarisations. The film is free-standing and has that mean ε, and the sunlight is AM1.5G. The sphere is far smaller than the wavelength, and a value for a range is a mean over photon energy.", "The lowest plasmon is taken as the first energy at which ε₁ rises through zero with an ε₂ under 2, or under 5 if that zero is sharp. The strongest peak of energy loss can lie far higher. Over 8 eV ε₁ often grazes zero, so the plasmon can be many eV wide, and another zero could have counted. Its energy hasn't been tested against measurement."], "values": {"unscreened_plasma_energy_of_free_electrons_eV": 5.78, "least_unscreened_plasma_energy_over_polarisations_eV": 5.27, "polarisation_of_plasmon_and_onset": "along a", "lowest_plasmon_eV": 17.44, "interband_onset_eV": null, "reflectance_percent": {"450 nm": 39, "550 nm": 59, "633 nm": 71, "650 nm": 73}, "permittivity_at_633_nm": {"ε1": -10, "ε2": 7.8}, "interband_ε2": {"0.5 eV": 101, "0.75 eV": 54, "1 eV": 30, "1.25 eV": 17, "1.5 eV": 12, "2 eV": 7.1, "3 eV": 6.7, "5 eV": 5.6}, "plasmonic_quality_−ε1/ε2_at_633_nm": 1.3, "colour_CIELAB": {"L*": 82, "a*": 3, "b*": 20, "C*": 20}, "sunlight_absorbed_by_an_opaque_piece_percent": 30, "daylight_through_a_10_nm_film_percent": 47, "width_of_hyperbolic_range_eV": 0.0, "absorption_of_a_small_sphere_in_water_um2_per_um3": {"400 to 700 nm": 32, "700 to 1350 nm": 3.6}, "mean_interband_ε2_from_800_to_2500_nm": 37}, "structure": {"cell": {"a": 4.322, "b": 5.825, "c": 12.946}, "sites": [["Pd", "4g", 0, 0.2541, 0], ["Pd", "8l", 0, 0.2476, 0.3378], ["Al", "2b", 0, 0.5, 0.5], ["Al", "4i", 0, 0, 0.166], ["Al", "4j", 0.5, 0, 0.33]], "relaxed_in": "r²SCAN", "starting_structure": "a calculated one from the Alexandria database"}, "ground_state": {"method": "r²SCAN", "program": "dft", "energy_above_hull_meV_per_atom": 75, "magnetic_order": "none"}, "notes_on_the_results": {"notes": ["The free electrons' plasma energy is 5.78 eV (6.4 along a, 5.3 along b and 5.6 along c). The plasmon is given for light polarised along a, where the crystal conducts best. That polarisation's ε₁ first rises through zero at 2.80 eV, but with an ε₂ of 6.8 that is too damped to count as a plasmon. The lowest zero that is sharp, or has little loss, is the plasmon at 17.44 eV.", "Up to 8 eV, the mean ε₂ of the transitions between bands has a local peak of 8.6 at 3.6 eV. For light polarised along a, the ε₂ of the transitions between bands is already over 1 at 0.3 eV, the lowest energy that is looked at, so no onset is given. A clear window, in which it stays under 1 just above the plasmon, is looked for only where the plasmon lies under 5 eV.", "At 633 nm, by axis, ε is −11 + 6.8i along a, −7.9 + 9.4i along b and −11 + 7.2i along c. Depending on the polarisation, it reflects 75% along a, 63% along b and 75% along c, a contrast of 12 points.", "Between 0.5 and 5 eV, a small sphere of it in water absorbs with its most prominent peak at 2.59 eV, where its cross-section for each volume is 42 μm² per μm³ and ε is −2.9 + 6.1i for the polarisation that absorbs most. By 5 eV that cross-section has risen further, to 71. The sphere's plasmon needs ε₁ near −3.5 and a small ε₂.", "From 3.60 eV to 4.59 eV, ε₁ is negative for one polarisation and positive for another, and that is the widest of several such stretches. But to count as hyperbolic it has to be larger in size than ε₂ in both, and no such range is 0.05 eV wide. Within that stretch it comes nearest at 4.36 eV, where ε is −0.99 + 7.3i along a, 1.3 + 8.1i along b and −1.1 + 7.2i along c."]}, "run_times": {"this_property": ["r²SCAN single point with independent-particle optics (11 atoms, 432 k-points, 145 bands, k·p interpolation between the k-points): 2.6 min on 4 vCPUs (AMD EPYC)."]}}